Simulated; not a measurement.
{"formula": "HgFe(SCN)4", "space_group": "I-4", "property": "lattice thermal conductivity", "of": {"temperature_K": 300}, "method": {"name": "the phonons' Boltzmann equation with three-phonon, four-phonon and isotope scattering but none by spins, and wave-like tunnelling between branches, on forces from r²SCAN", "program": "The DFT code, phono3py 4.13 and FourPhonon 1.3, with our own scripts for the force constants", "known_error": "In our tests near 300 K, some in PBEsol, crystals that were too anharmonic for this method or had imaginary modes came out at 0.3 to 4 times the measured value."}, "notes": ["The crystal is taken as perfectly ordered, and any mixing of its elements on one kind of site, as in a solid solution, would usually lower the conductivity, and greatly if their masses differ widely.", "Wavevectors q are in the reciprocal axes of the conventional cell.", "The values leave out spin–orbit coupling.", "The remaining notes are on the crystal's structure and ground state.", "r²SCAN can choose the wrong magnetic order, or give one to a crystal that really has none."], "caution": "Some of these results are doubtful; see the notes after them.", "values": {"conductivity_W_per_m_K": null}, "structure": {"cell": {"a": 11.229, "c": 4.492}, "sites": [["Hg", "2a", 0, 0, 0], ["Fe", "2c", 0, 0.5, 0.25], ["C", "8g", 0.0747, 0.2751, 0.8852], ["N", "8g", 0.045, 0.3603, 0.015], ["S", "8g", 0.119, 0.1582, 0.6993]], "relaxed_in": "r²SCAN", "starting_structure": "a calculated one from the Materials Project"}, "ground_state": {"method": "r²SCAN", "program": "dft", "energy_above_hull_meV_per_atom": 298, "magnetic_order": "ferromagnetic", "kind_of_order_is_decided_in_this_method": false}, "notes_on_the_results": {"notes": ["The conductivity isn't settled, since the calculation gives its phonons a mean width of 25.3% of their frequencies, counting none as over 100%, which is too wide for the method, whose limit is 8%. That width may be the method's error, since the crystal has stiff bonds, with phonons up to 2168 cm⁻¹, and where such bonds swing, as in a molecular ion, this method can overstate four-phonon scattering. Without four-phonon scattering, whose calculated rates are unsure once they are so high, the mean width would be 5.5%. The fitted force constants give no imaginary phonon.", "The solution itself came to 0.76 W/(m K), as a mean over directions. That and the figures below may be far off, and count as no values. In our tests, crystals that were too anharmonic mostly came out at 0.4 to 0.9 times their measured conductivities, but CuI at 4 times. The force constants were fitted to the forces in 50 randomly displaced supercells, with Born charges found by perturbation theory with PBEsol+U, on the crystal as relaxed in that, with a U of 3.5 eV on Fe.", "By direction, the solution came to 0.85 W/(m K) in the plane of a and b, and 0.57 along c.", "The forces are those of the ferromagnetic state that was calculated, at 0 K. Its spins then have less symmetry than the crystal, so the fit averages the force constants over their domains, and misses the harmonic forces by 1.9%. Heat that the spins carry is left out, and so is their scattering of phonons. That scattering would lower the lattice's part, above all where the spins are disordered. In our test at 300 K, MnF₂, MnO and MnTe, and NiO and Fe₂O₃ with a U, came out at 0.7 to 1.4 times their measured conductivities, but Cr₂O₃ at 3.4 times.", "The heat capacity is 1.53 MJ/(m³ K). In displacements as large as classical thermal motion's, the cubic forces are 18% of the harmonic ones. The strongest bonds set that figure, which says little of a loosely held atom. Over all the modes, most of which carry little heat, the phonons' widths are on average 25.3% of their frequencies, and would be 5.5% without four-phonon scattering. Four-phonon collisions make 63% of the scattering of those that carry the heat.", "Half of the heat is carried by phonons below 19 cm⁻¹, and nine tenths below 54, in a spectrum that reaches 2168 and whose widest gap runs from 833 to 2130. Half is carried by free paths of over 4.1 nm, in modes that hold 0.53% of the heat capacity. Half is carried by phonons that are faster than 1.3 km/s, and half by those that live longer than 2.8 ps. These medians follow whichever modes still carry the heat, so more scattering can raise them.", "By frequency, in steps of 20 cm⁻¹ from zero, the shares of the heat are 51, 32, 9, 2, 0 and 1%, with 5% above 120. By branch, counted from the lowest at each wavevector, the first 6 carry 29, 21, 29, 7, 4 and 3%, and the other 36 together 7%.", "These are the 8 modes with the largest shares of the heat on this mesh of 550 wavevectors, each with its number of equivalent wavevectors, its frequency, speed and lifetime, and their joint share: branch 1 at q = (1/5, 0, 0), ×4, 3 cm⁻¹, 1.8 km/s, 26 ps, 10.9%; branch 3 at q = (1/5, 0, 0), ×4, 18 cm⁻¹, 2.8 km/s, 7.5 ps, 7.6%; branch 3 at q = (1/5, 1/5, 0), ×4, 21 cm⁻¹, 2.5 km/s, 5.7 ps, 4.4%; branch 2 at q = (1/5, 0, 1/11), ×8, 11 cm⁻¹, 1.6 km/s, 6.3 ps, 4.1%; branch 1 at q = (1/5, 0, 1/11), ×8, 7 cm⁻¹, 1.4 km/s, 7.4 ps, 3.4%; branch 2 at q = (1/5, 1/5, 0), ×4, 15 cm⁻¹, 2.3 km/s, 4.0 ps, 2.6%; branch 3 at q = (0, 0, 1/11), ×2, 11 cm⁻¹, 1.5 km/s, 14 ps, 2.5%; branch 3 at q = (1/5, 0, 1/11), ×8, 21 cm⁻¹, 1.9 km/s, 2.6 ps, 2.5%. The modes nearest Γ also stand for the longer waves that the mesh misses, so their shares, and those of the lowest frequencies, depend on the mesh. The four-phonon rates are sampled at random, so the lifetime and share of a mode that is scattered mostly that way can be far off.", "It would be 43% higher without four-phonon scattering, the same with one isotope of each element, and the same by relaxation times. Tunnelling between modes gives 82% of it, or 0.62 W/(m K), which is left out of the shares of the heat above. Our own correction for the longest sound waves, which phono3py's mesh samples poorly, gives 3% of the conductivity. In grains of 100 nm, whose walls scatter every phonon, it is 0.75 W/(m K), or 99% as much. That includes 0.62 W/(m K) of tunnelling, which was calculated again with the walls' scattering added to the modes' widths. Of the heat in those grains, tunnelling aside, half is carried below 21 cm⁻¹ and nine tenths below 56, and the lowest three branches carry 77%. With tunnelling, the conductivity within such a grain is 0.84 W/(m K) along a, 0.84 along b and 0.57 along c. Tunnelling isn't calculated again for the mean values without four-phonon scattering and with one isotope of each element, but is held at 0.62 W/(m K).", "By the fitted force constants, the lowest optical mode at Γ is 28 cm⁻¹, moving the atoms mostly along c, with 50% of its kinetic energy on Hg, 16% on Fe, 14% on S and 12% on N; and the lowest mode of the waves that double the cell, at q = (1/2, 1/2, 0), is 17 cm⁻¹, moving the atoms mostly along c, with 81% of its kinetic energy on Hg and 14% on S. Under 40 cm⁻¹ the fit can be off by tens of cm⁻¹, and can hide a weak instability. A mode can be low because its atoms are heavy, so these shares needn't show which atom is held most loosely.", "At 300 K its phonons are strongly damped. Heat then also shifts their frequencies, which is left out, and can change the value by a third or more. The widths and the four-phonon share may be too high, and the conductivity too low, since the crystal has stiff bonds, with phonons up to 2168 cm⁻¹, and where such bonds swing, as in a molecular ion, this method can overstate four-phonon scattering.", "A separate calculation of its harmonic spectrum, by frozen waves, found no imaginary mode at its own wavevectors.", "The remaining notes are on the crystal's structure and ground state.", "The magnetic order is undecided, since the lowest states are too close to rank with confidence.", "The gap depends on the order: in r²SCAN and on the same k-points, another state, with opposed spins and no net moment, has a gap that is 0.06 eV wider.", "A distortion to a lower symmetry strains the crystal by up to 0.2% and shifts atoms by up to 0.06 Å, which is averaged out in the structure that is given.", "Without a U, the gap in r²SCAN of a compound with moments on an open d shell can be several times too narrow."]}, "run_times": {"this_property": ["Drawing of randomly displaced supercells: 2 s on 4 vCPUs (Intel Xeon).", "r²SCAN single point, 54 runs (spin-polarised): from 2.1 min (84 atoms, 18 k-points) to 19 min (140 atoms, 24 k-points) on 16 vCPUs, summing to 5.9 h.", "PBEsol+U single point, 4 runs (spin-polarised): from 16 s (28 atoms, 18 k-points) to 70 s (28 atoms, 75 k-points) on 16 vCPUs (Intel Xeon), summing to 2.3 min.", "PBEsol+U search for the lowest filling of the orbitals (28 atoms, 6 k-points, spin-polarised, light settings): 4.9 min on 4 vCPUs (Intel Xeon).", "PBEsol+U relaxation (28 atoms, 18 k-points, spin-polarised, 9 steps): 94 s on 16 vCPUs (Intel Xeon).", "PBEsol+U single point with band energies, 3 runs (14 atoms, 162 k-points, spin-polarised): from 45 s (bands at 156 k-points) to 59 s (bands at 83 k-points) on 16 vCPUs (Intel Xeon), summing to 2.6 min.", "PBEsol+U DFPT permittivity and Born charges with their ground state (14 atoms, 72 k-points, further k-points of its own for the field's response, spin-polarised): 4.2 min on 16 vCPUs (Intel Xeon).", "phono3py and FourPhonon, phonon Boltzmann transport with three-phonon scattering and randomly sampled four-phonon processes, after a fit of force constants to given forces (14 atoms, 550 three-phonon q-points): 3.9 min on 16 vCPUs (AMD EPYC).", "Together these used 99 vCPU-hours."]}}